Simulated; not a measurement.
{"material": "PtGe on CdS(000-1)", "family": "semiconductors under one contact", "design": {"semiconductor": "CdS", "face": "(000-1)", "contact": "PtGe"}, "name": "PtGe on CdS(000-1)", "semiconductor": "CdS", "semiconductor_face": "(000-1)", "contact": "PtGe", "contact_structure": "MnP type", "contact_space_group": "Pnma", "spin": "none, so any magnetic order is left out", "terminating_element": null, "segregated_element": null, "method": "Periodic cells of alternating semiconductor and contact, each with two interfaces and its own orientation of the contact, which takes the strain. The learned potential PET-MAD chose each cell's endings and arrangement. Our DFT code then relaxed all but the semiconductor's middle in r²SCAN (PAW, 480 eV). A barrier joins r²SCAN's Fermi level to the bulk's HSE06 band edges through the electrostatic potential in that middle, with spin–orbit coupling in the valence edge. It is the named face's, and the interface energy is the mean of that face's and the opposite one's. The interface energy is against the bulk semiconductor and the strained contact, whose strain energy is the learned potential's, at the chemical potentials given, which are in the middle of any range that is left free, and against the pure element for any added atoms. That with no reservoir has each cell at the potentials that favour it least, of those that the two crystals allow. A relaxation has settled once its forces are under 0.12 eV/Å and the next step promises under 0.03 eV, or once they are under 0.35 eV/Å and two steps have gained under 0.03 eV.", "check_against_measurements": {"summary": "The calculated electron barriers were compared with 84 published values, for cleanly laid metals and a few silicides on 16 semiconductors, and their difference between two semiconductors under one contact was 0.42 eV off (root mean square), or 0.38 eV without two partly finished cases. Diamond, SiC, GaN and ZnO were then set aside, as their barriers had been 0.6 to 1.2 eV off in separate checks of changing the contact, and on the other eleven it was 0.30 eV off, against 0.58 eV for predicting none, with barriers that were 0.16 eV too low on average, and nearly 0.4 eV on ZnS, ZnTe and CdTe. The difference between two contacts on one III–V crystal was worse than predicting none, and so was that between two nitrides or other such compounds on Si or Ge. On Ge, counting a later comparison, six of the seven contacts that were calculated under 0.35 eV measure 0.49 to 0.60. The ordered alloys, InAs, GaSb, AlSb, AlP, BP, BAs, BeTe, CdSe, the polar faces of CdS, compound contacts on any of these but Si and Ge, hole barriers, interface energies and the effect of changing the face are unchecked.", "properties": {"electron barrier": {"bar": "missed, with an error in a change of 0.42 eV, against a bar of 0.40 and 1.50 for predicting no change, once two partly finished cases are counted", "least_change_taken_as_resolved": "0.45 eV"}}, "failed": {"a barrier's change between two contacts on one III–V crystal": "an error in a change of 0.22 eV, against a bar of 0.40 and 0.17 for predicting no change", "a barrier's change between two nitrides or other such compounds on Si or Ge": "an error in a change of 0.36 eV, against a bar of 0.40 and 0.26 for predicting no change"}}, "notes": ["on this polar face the barrier is rough, as the potential's slope in the semiconductor's middle is followed in a straight line to the face", "every interface is clean and at 0 K; the search lets the outer 3 to 4 Å of each crystal mix, which for a reactive metal can take up most or all of the contact, as that may be only 11 Å thick", "the search is short and can miss the lowest arrangement, and the barriers have no image lowering or band bending", "the k-mesh is shifted to leave out the zone's centre, so states at a band's very edge aren't sampled; a negative barrier means that the Fermi level lies in the band, and its size is rough", "VASP supplied the band edges' small steps from the k-mesh to the true extrema, and the spin–orbit shift", "the search could add or remove outer atoms, so the element that meets the contact needn't be the one that usually ends this face"], "electron_barrier_eV": 0.39, "hole_barrier_eV": 1.77, "hse06_band_gap_eV": 2.16, "interface_energy_J_per_m2": 0.89, "interface_energy_with_no_reservoir_J_per_m2": 0.98, "values_are": "means over the cells", "cells_without_a_result": 0, "barrier_standard_error_eV": 0.19, "barrier_standard_error_is": "from these cells' scatter", "chemical_potentials_against_the_elements_eV": {"Cd": -0.81, "S": -0.81, "Pt": -0.47, "Ge": -0.47}, "cells": [{"contact_face": "(101)", "contact_strains_percent": [-0.9, -2.8], "area_angstrom2": 60.2, "formula": "Cd32Ge24Pt24S32", "electron_barrier_eV": 0.57, "hole_barrier_eV": 1.59, "interface_energy_J_per_m2": 0.85, "rough_electron_barrier_at_the_opposite_face_eV": 0.94, "k_mesh": [4, 4, 1], "largest_force_eV_per_angstrom": 0.043, "relaxation_settled": true, "thickest_mixed_layer_angstrom": 0.0, "contact_atoms": 48, "contact_atoms_over_3.6_angstrom_from_the_semiconductors": 33, "structure_from_the_learned_potential": {"lattice_angstrom": [[6.256, 3.612, 0.0], [-4.17, 7.223, 0.0], [1.272, -3.195, 40.357]], "species": ["Pt", "Ge", "Ge", "Pt", "Pt", "Pt", "Ge", "Ge", "Ge", "Ge", "Pt", "Pt", "Ge", "Pt", "Pt", "Ge", "Cd", "Cd", "Cd", "Cd", "S", "S", "S", "S", "Cd", "Cd", "Cd", "Cd", "S", "S", "S", "S", "Cd", "Cd", "Cd", "Cd", "S", "S", "S", "S", "Cd", "Cd", "Cd", "Cd", "S", "S", "S", "S", "Cd", "Cd", "Cd", "Cd", "S", "S", "S", "S", "Cd", "Cd", "Cd", "Cd", "S", "S", "S", "S", "Cd", "Cd", "Cd", "Cd", "S", "S", "S", "S", "Cd", "Cd", "Cd", "S", "Cd", "S", "S", "S", "Ge", "Pt", "Pt", "Pt", "Ge", "Pt", "Ge", "Ge", "Ge", "Ge", "Pt", "Ge", "Pt", "Pt", "Pt", "Ge", "Pt", "Pt", "Pt", "Pt", "Ge", "Ge", "Ge", "Ge", "Ge", "Ge", "Ge", "Ge", "Pt", "Pt", "Pt", "Pt"], "cartesian_positions_angstrom": [[1.188, 6.082, -17.389], [-1.208, 6.706, -17.102], [1.857, 8.449, -17.056], [-1.962, 4.32, -17.312], [1.623, 1.644, -17.244], [4.836, 3.439, -17.21], [3.562, 5.543, -16.399], [0.463, 3.762, -16.351], [3.092, 2.81, -15.276], [0.033, 0.872, -15.162], [-1.634, 7.63, -14.83], [1.297, 9.24, -14.762], [-2.46, 5.251, -14.727], [-1.254, 3.034, -14.754], [1.885, 4.936, -14.708], [0.611, 6.943, -14.07], [3.9, 5.066, -12.62], [0.096, 4.277, -12.537], [-2.038, 8.272, -12.168], [2.038, 8.699, -12.047], [0.12, 6.997, -11.493], [6.064, 3.882, -11.436], [2.226, 3.492, -11.407], [-2.144, 3.753, -11.387], [-0.044, 0.085, -8.891], [2.121, 3.578, -8.871], [-2.102, 3.657, -8.85], [0.049, 7.173, -8.867], [-2.05, 8.382, -8.071], [2.06, 8.493, -8.07], [0.031, 4.784, -8.049], [4.138, 4.869, -8.026], [2.085, 8.427, -5.5], [-2.085, 8.427, -5.5], [4.17, 4.816, -5.5], [0.0, 4.816, -5.5], [-2.085, 3.612, -4.666], [0.0, 7.223, -4.666], [0.0, 0.0, -4.666], [2.085, 3.612, -4.666], [-2.085, 3.612, -2.112], [0.0, 7.223, -2.112], [0.0, 0.0, -2.112], [2.085, 3.612, -2.112], [2.085, 8.427, -1.277], [-2.085, 8.427, -1.277], [4.17, 4.816, -1.277], [0.0, 4.816, -1.277], [2.085, 8.427, 1.277], [-2.085, 8.427, 1.277], [4.17, 4.816, 1.277], [0.0, 4.816, 1.277], [-2.085, 3.612, 2.112], [0.0, 7.223, 2.112], [0.0, 0.0, 2.112], [2.085, 3.612, 2.112], [-2.085, 3.612, 4.666], [0.0, 7.223, 4.666], [0.0, 0.0, 4.666], [2.085, 3.612, 4.666], [2.085, 8.427, 5.5], [-2.085, 8.427, 5.5], [4.17, 4.816, 5.5], [0.0, 4.816, 5.5], [0.001, 4.892, 8.008], [2.077, 8.531, 8.038], [1.982, 1.141, 8.054], [4.27, 4.724, 8.09], [4.175, 7.226, 8.682], [2.048, 3.602, 8.731], [-0.0, 7.278, 8.847], [-4.132, 7.187, 9.203], [-2.121, 3.715, 11.163], [1.779, 3.66, 11.216], [0.043, 7.338, 11.352], [4.036, 4.834, 11.734], [-4.066, 7.202, 11.995], [-0.202, 4.953, 12.274], [2.29, 1.44, 12.322], [2.16, 8.172, 12.487], [3.457, 4.885, 13.979], [-0.872, 5.035, 14.617], [2.248, 6.988, 14.641], [2.763, 2.527, 14.577], [0.303, 2.841, 14.716], [5.679, 4.135, 14.748], [-2.209, 7.197, 15.175], [0.953, 9.014, 15.391], [0.535, 6.23, 16.271], [-2.566, 4.467, 16.32], [-0.798, 8.284, 17.135], [2.319, 3.345, 16.857], [-3.79, 6.531, 17.235], [-0.133, 3.852, 17.18], [2.918, 5.76, 17.244], [5.314, 5.073, 17.011], [-2.582, 4.457, 18.874], [0.5, 6.256, 18.835], [4.129, 3.544, 18.78], [1.012, 1.774, 18.782], [1.207, 8.634, 18.954], [-1.909, 6.855, 19.011], [2.931, 5.687, 19.694], [-0.19, 3.874, 19.683], [-0.657, 1.055, 20.543], [2.467, 2.856, 20.527], [-3.113, 5.313, 21.333], [0.014, 7.133, 21.364], [0.733, 9.524, 21.406], [-2.425, 7.718, 21.427], [-1.879, 3.175, 21.445], [1.239, 5.003, 21.418]]}, "structure_relaxed_in_r2scan": {"lattice_angstrom": [[6.256, 3.612, 0.0], [-4.17, 7.223, 0.0], [1.256, -3.233, 40.331]], "species": ["Pt", "Ge", "Ge", "Pt", "Pt", "Pt", "Ge", "Ge", "Ge", "Ge", "Pt", "Pt", "Ge", "Pt", "Pt", "Ge", "Cd", "Cd", "Cd", "Cd", "S", "S", "S", "S", "Cd", "Cd", "Cd", "Cd", "S", "S", "S", "S", "Cd", "Cd", "Cd", "Cd", "S", "S", "S", "S", "Cd", "Cd", "Cd", "Cd", "S", "S", "S", "S", "Cd", "Cd", "Cd", "Cd", "S", "S", "S", "S", "Cd", "Cd", "Cd", "Cd", "S", "S", "S", "S", "Cd", "Cd", "Cd", "Cd", "S", "S", "S", "S", "Cd", "Cd", "Cd", "S", "Cd", "S", "S", "S", "Ge", "Pt", "Pt", "Pt", "Ge", "Pt", "Ge", "Ge", "Ge", "Ge", "Pt", "Ge", "Pt", "Pt", "Pt", "Ge", "Pt", "Pt", "Pt", "Pt", "Ge", "Ge", "Ge", "Ge", "Ge", "Ge", "Ge", "Ge", "Pt", "Pt", "Pt", "Pt"], "cartesian_positions_angstrom": [[1.179, 6.153, -17.315], [-1.228, 6.733, -17.124], [1.897, 8.519, -17.088], [-1.946, 4.365, -17.303], [1.7, 1.652, -17.293], [4.848, 3.45, -17.183], [3.622, 5.57, -16.389], [0.505, 3.747, -16.39], [3.122, 2.782, -15.339], [0.056, 0.994, -15.322], [-1.69, 7.593, -14.827], [1.473, 9.297, -14.749], [-2.363, 5.238, -14.667], [-1.194, 3.087, -14.755], [1.935, 4.911, -14.748], [0.672, 6.983, -14.609], [3.892, 5.035, -12.64], [0.058, 4.474, -12.533], [-2.046, 8.255, -12.127], [1.968, 8.51, -12.042], [0.039, 6.972, -11.39], [6.042, 3.764, -11.504], [2.159, 3.487, -11.419], [-2.149, 3.694, -11.369], [-0.072, 0.05, -8.936], [2.087, 3.574, -8.883], [-2.119, 3.631, -8.832], [0.004, 7.162, -8.843], [-2.104, 8.378, -8.068], [2.045, 8.476, -8.059], [0.007, 4.764, -8.024], [4.125, 4.833, -8.031], [2.085, 8.427, -5.5], [-2.085, 8.427, -5.5], [4.17, 4.816, -5.5], [0.0, 4.816, -5.5], [-2.085, 3.612, -4.666], [0.0, 7.223, -4.666], [0.0, 0.0, -4.666], [2.085, 3.612, -4.666], [-2.085, 3.612, -2.112], [0.0, 7.223, -2.112], [0.0, 0.0, -2.112], [2.085, 3.612, -2.112], [2.085, 8.427, -1.277], [-2.085, 8.427, -1.277], [4.17, 4.816, -1.277], [0.0, 4.816, -1.277], [2.085, 8.427, 1.277], [-2.085, 8.427, 1.277], [4.17, 4.816, 1.277], [0.0, 4.816, 1.277], [-2.085, 3.612, 2.112], [0.0, 7.223, 2.112], [0.0, 0.0, 2.112], [2.085, 3.612, 2.112], [-2.085, 3.612, 4.666], [0.0, 7.223, 4.666], [0.0, 0.0, 4.666], [2.085, 3.612, 4.666], [2.085, 8.427, 5.5], [-2.085, 8.427, 5.5], [4.17, 4.816, 5.5], [0.0, 4.816, 5.5], [0.003, 4.883, 8.008], [2.078, 8.519, 8.036], [1.994, 1.141, 8.056], [4.262, 4.724, 8.092], [4.173, 7.222, 8.701], [2.043, 3.598, 8.757], [0.002, 7.268, 8.858], [-4.131, 7.178, 9.17], [-2.113, 3.656, 11.186], [1.806, 3.655, 11.26], [0.007, 7.325, 11.373], [4.061, 4.798, 11.759], [-4.085, 7.144, 11.998], [-0.205, 4.93, 12.29], [2.256, 1.406, 12.338], [2.156, 8.123, 12.488], [3.491, 4.871, 14.056], [-0.821, 4.999, 14.64], [2.288, 6.985, 14.639], [2.754, 2.509, 14.599], [0.328, 2.847, 14.744], [5.741, 4.154, 14.792], [-2.157, 7.169, 15.163], [0.973, 9.008, 15.356], [0.551, 6.257, 16.281], [-2.575, 4.486, 16.335], [-0.793, 8.318, 17.089], [2.323, 3.362, 16.873], [-3.807, 6.555, 17.217], [-0.136, 3.864, 17.188], [2.916, 5.774, 17.236], [5.31, 5.091, 17.032], [-2.589, 4.47, 18.851], [0.507, 6.269, 18.829], [4.135, 3.541, 18.773], [1.019, 1.778, 18.789], [1.204, 8.652, 18.922], [-1.908, 6.87, 18.962], [2.918, 5.694, 19.691], [-0.196, 3.888, 19.683], [-0.679, 1.082, 20.528], [2.466, 2.889, 20.534], [-3.134, 5.347, 21.306], [0.009, 7.16, 21.309], [0.704, 9.554, 21.43], [-2.439, 7.757, 21.412], [-1.911, 3.211, 21.427], [1.233, 5.018, 21.433]]}}, {"contact_face": "(100)", "contact_strains_percent": [2.1, -2.8], "area_angstrom2": 45.2, "formula": "Cd24Ge17Pt19S24", "electron_barrier_eV": 0.2, "hole_barrier_eV": 1.96, "interface_energy_J_per_m2": 0.93, "rough_electron_barrier_at_the_opposite_face_eV": 0.77, "k_mesh": [4, 4, 1], "largest_force_eV_per_angstrom": 0.114, "relaxation_settled": true, "thickest_mixed_layer_angstrom": 0.0, "contact_atoms": 36, "contact_atoms_over_3.6_angstrom_from_the_semiconductors": 25, "structure_from_the_learned_potential": {"lattice_angstrom": [[6.256, 3.612, 0.0], [-6.256, 3.612, 0.0], [-5.266, 0.465, 40.493]], "species": ["Ge", "Ge", "Ge", "Ge", "Pt", "Pt", "Pt", "Pt", "Ge", "Cd", "Cd", "Cd", "S", "S", "S", "Cd", "Cd", "Cd", "S", "S", "S", "Cd", "Cd", "Cd", "S", "S", "S", "Cd", "Cd", "Cd", "S", "S", "S", "Cd", "Cd", "Cd", "S", "S", "S", "Cd", "Cd", "Cd", "S", "S", "S", "Cd", "Cd", "Cd", "S", "S", "S", "Cd", "Cd", "Cd", "S", "S", "S", "Pt", "Pt", "Pt", "Ge", "Ge", "Ge", "Ge", "Pt", "Pt", "Pt", "Pt", "Ge", "Ge", "Ge", "Ge", "Pt", "Pt", "Pt", "Pt", "Ge", "Ge", "Ge", "Ge", "Pt", "Pt", "Pt", "Pt"], "cartesian_positions_angstrom": [[-2.071, 3.664, -16.453], [1.032, 1.805, -16.398], [4.179, 3.765, -15.629], [1.175, 5.497, -15.617], [-1.118, 5.287, -14.798], [1.944, 3.35, -14.749], [-0.918, 2.193, -14.716], [-3.916, 3.92, -14.709], [0.086, 0.169, -13.642], [3.127, 5.417, -12.931], [-0.077, 3.827, -12.568], [-2.921, 5.462, -12.564], [-0.345, 6.645, -11.58], [2.102, 3.657, -11.361], [-2.2, 3.425, -11.238], [-6.221, 3.644, -9.074], [2.104, 3.66, -8.811], [-2.08, 3.613, -8.731], [2.045, 1.222, -8.059], [0.01, 4.88, -8.051], [4.237, 4.784, -8.032], [-4.17, 4.816, -5.5], [-2.085, 1.204, -5.5], [0.0, 4.816, -5.5], [-2.085, 3.612, -4.666], [0.0, 0.0, -4.666], [2.085, 3.612, -4.666], [-2.085, 3.612, -2.112], [0.0, 0.0, -2.112], [2.085, 3.612, -2.112], [-4.17, 4.816, -1.277], [-2.085, 1.204, -1.277], [0.0, 4.816, -1.277], [-4.17, 4.816, 1.277], [-2.085, 1.204, 1.277], [0.0, 4.816, 1.277], [-2.085, 3.612, 2.112], [0.0, 0.0, 2.112], [2.085, 3.612, 2.112], [-2.085, 3.612, 4.666], [0.0, 0.0, 4.666], [2.085, 3.612, 4.666], [-4.17, 4.816, 5.5], [-2.085, 1.204, 5.5], [0.0, 4.816, 5.5], [-4.155, 4.817, 8.034], [4.116, 4.809, 8.037], [-0.001, 4.786, 8.039], [6.24, 3.617, 8.792], [-2.087, 3.599, 8.896], [2.065, 3.588, 8.935], [6.244, 3.634, 11.294], [-2.102, 3.645, 11.433], [2.058, 3.576, 11.491], [-0.014, 4.889, 12.207], [4.163, 4.812, 12.217], [-4.213, 4.748, 12.288], [0.159, 5.964, 14.337], [3.302, 4.4, 14.367], [-3.455, 3.82, 14.362], [-2.171, 5.798, 15.1], [1.103, 4.025, 15.373], [-5.341, 4.073, 15.911], [-2.147, 2.404, 15.975], [0.086, 2.518, 16.974], [2.945, 3.838, 17.135], [-3.098, 4.461, 17.131], [-0.272, 5.574, 17.138], [5.196, 4.108, 18.206], [2.022, 5.947, 18.149], [-1.109, 4.101, 18.906], [2.045, 2.332, 18.924], [-0.205, 2.03, 19.972], [-3.353, 3.81, 19.988], [3.261, 4.434, 19.995], [0.146, 6.232, 20.01], [-2.133, 5.918, 21.088], [0.996, 4.116, 21.102], [-2.159, 2.288, 21.85], [-5.272, 4.093, 21.857], [0.099, 2.591, 22.846], [-3.013, 4.409, 22.852], [2.884, 3.784, 22.884], [-0.238, 5.596, 22.885]]}, "structure_relaxed_in_r2scan": {"lattice_angstrom": [[6.256, 3.612, 0.0], [-6.256, 3.612, 0.0], [-5.299, 0.482, 40.453]], "species": ["Ge", "Ge", "Ge", "Ge", "Pt", "Pt", "Pt", "Pt", "Ge", "Cd", "Cd", "Cd", "S", "S", "S", "Cd", "Cd", "Cd", "S", "S", "S", "Cd", "Cd", "Cd", "S", "S", "S", "Cd", "Cd", "Cd", "S", "S", "S", "Cd", "Cd", "Cd", "S", "S", "S", "Cd", "Cd", "Cd", "S", "S", "S", "Cd", "Cd", "Cd", "S", "S", "S", "Cd", "Cd", "Cd", "S", "S", "S", "Pt", "Pt", "Pt", "Ge", "Ge", "Ge", "Ge", "Pt", "Pt", "Pt", "Pt", "Ge", "Ge", "Ge", "Ge", "Pt", "Pt", "Pt", "Pt", "Ge", "Ge", "Ge", "Ge", "Pt", "Pt", "Pt", "Pt"], "cartesian_positions_angstrom": [[-2.065, 3.649, -16.404], [1.04, 1.79, -16.444], [4.148, 3.761, -15.616], [1.104, 5.522, -15.641], [-1.158, 5.297, -14.776], [1.882, 3.398, -14.803], [-0.872, 2.142, -14.705], [-4.0, 3.944, -14.728], [0.065, 0.142, -13.592], [3.137, 5.441, -12.955], [-0.05, 3.806, -12.606], [-2.936, 5.458, -12.604], [-0.302, 6.598, -11.528], [2.129, 3.659, -11.378], [-2.177, 3.44, -11.252], [-6.217, 3.65, -9.06], [2.116, 3.662, -8.826], [-2.069, 3.622, -8.751], [2.056, 1.228, -8.058], [0.023, 4.878, -8.047], [4.238, 4.797, -8.03], [-4.17, 4.816, -5.5], [-2.085, 1.204, -5.5], [0.0, 4.816, -5.5], [-2.085, 3.612, -4.666], [0.0, 0.0, -4.666], [2.085, 3.612, -4.666], [-2.085, 3.612, -2.112], [0.0, 0.0, -2.112], [2.085, 3.612, -2.112], [-4.17, 4.816, -1.277], [-2.085, 1.204, -1.277], [0.0, 4.816, -1.277], [-4.17, 4.816, 1.277], [-2.085, 1.204, 1.277], [0.0, 4.816, 1.277], [-2.085, 3.612, 2.112], [0.0, 0.0, 2.112], [2.085, 3.612, 2.112], [-2.085, 3.612, 4.666], [0.0, 0.0, 4.666], [2.085, 3.612, 4.666], [-4.17, 4.816, 5.5], [-2.085, 1.204, 5.5], [0.0, 4.816, 5.5], [-4.158, 4.834, 8.04], [4.114, 4.822, 8.046], [-0.007, 4.801, 8.046], [6.238, 3.63, 8.788], [-2.093, 3.612, 8.896], [2.057, 3.604, 8.934], [6.253, 3.672, 11.305], [-2.104, 3.659, 11.451], [2.051, 3.625, 11.513], [-0.035, 4.946, 12.213], [4.171, 4.832, 12.214], [-4.208, 4.792, 12.297], [0.173, 5.938, 14.403], [3.342, 4.44, 14.389], [-3.494, 3.846, 14.351], [-2.174, 5.816, 15.088], [1.108, 3.883, 15.224], [-5.341, 4.058, 15.988], [-2.166, 2.394, 16.015], [0.076, 2.564, 16.99], [2.924, 3.805, 17.149], [-3.052, 4.484, 17.112], [-0.263, 5.561, 17.167], [5.176, 4.101, 18.217], [2.015, 5.939, 18.147], [-1.087, 4.074, 18.922], [2.028, 2.317, 18.94], [-0.22, 1.964, 20.014], [-3.333, 3.774, 19.982], [3.236, 4.448, 20.016], [0.158, 6.222, 20.037], [-2.123, 5.91, 21.063], [0.998, 4.098, 21.118], [-2.13, 2.272, 21.862], [-5.256, 4.088, 21.844], [0.138, 2.57, 22.863], [-2.987, 4.396, 22.838], [2.929, 3.776, 22.867], [-0.248, 5.612, 22.897]]}}], "notes_on_the_results": {"notes": ["the search could add or remove atoms at the chemical potentials given, as if from a reservoir, and the interface energy includes what that gained; had the two crystals been their only source, with pure elements left over, the same cells would give 0.98 J/m², or less if those elements reacted in turn", "the calculated gap is 0.2 to 0.4 eV narrower than the measured one"]}, "run_times": ["structure search with the learned potential PET-MAD, 2 runs (84 to 112 atoms): 574 to 580 s each on 16 vCPUs (AMD EPYC).", "r²SCAN relaxation in our DFT code, 2 runs (84 to 112 atoms): 71 to 165 s each on 16 vCPUs (AMD EPYC).", "r²SCAN single point in our DFT code (112 atoms): 1,637 s on 16 vCPUs (AMD EPYC).", "r²SCAN single point in our DFT code (84 atoms): 81 s on 16 vCPUs (AMD EPYC)."]}